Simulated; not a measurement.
{"formula": "NbFeSb", "space_group": "F-43m", "property": "the elastic constants, and the bulk, shear and Young's moduli", "method": {"name": "small strains, starting from the crystal as relaxed in PBE+D3", "program": "our DFT code", "run_in": "PBE+D3", "as_run": ["Our DFT code strained the relaxed crystal, in PBE+D3."], "in_general": "The cell is strained slightly along each independent direction, its atoms are relaxed, and the elastic constants are read from the stresses, in the ground state's own method and magnetic order. The moduli are Hill's means for a dense polycrystal at 0 K. They say how a perfect crystal gives at first, and nothing of when it yields or breaks. Our DFT code, VASP or ABINIT gives the forces and stresses, and our own scripts fit the constants to them. Outside our DFT code they also relax the atoms, and they correct VASP's stress for its cutoff."}, "notes": ["Our DFT code strained the relaxed crystal, in PBE+D3."], "structure": {"cell": {"a": 5.896}, "sites": [["Nb", "4a", 0, 0, 0], ["Fe", "4c", 0.25, 0.25, 0.25], ["Sb", "4b", 0.5, 0.5, 0.5]], "relaxed_in": "PBE+D3", "starting_structure": "a calculated one from the Materials Project"}, "values": {"bulk_modulus_in_GPa": 181, "shear_modulus_in_GPa": 88, "Young's_modulus_in_GPa": 227}, "notes_on_the_results": {"notes": ["Elastic constants in GPa (atoms relaxed under strains of about 1%): C₁₁ = 339, C₁₂ = 102, C₄₄ = 72.2.", "A polycrystal, by Hill's mean: bulk modulus 181 GPa, shear modulus 88.2 GPa, Young's modulus 227 GPa, Poisson's ratio 0.29."]}, "run_times": {"this_calculation": ["Our DFT code, PBE+D3 relaxation in a fixed cell for the elastic constants, 2 runs (3 atoms, 1,024 k-points, 3 steps): 10 s each on 4 vCPUs (AMD EPYC)."]}}